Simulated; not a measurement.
{"formula": "NaYbNiWO6", "space_group": "P2_1", "property": "effective masses", "method": {"name": "r²SCAN+U without spin–orbit coupling or phonons, as the bare bands' conductivity masses, averaged over each edge's carriers at 300 K", "program": "The DFT code and BoltzTraP2 26.3.1"}, "notes": ["A carrier's mass is the harmonic mean over directions.", "The distance to the next band is the least at one k-point, among the states within 0.1 eV of the edge.", "Spin–orbit coupling on its heavy atoms can change the masses markedly.", "The moments are held in their order, which a real crystal may have lost at 300 K. Another order, even of nearly the same energy, can halve or double a heavy mass.", "Values are capped at 50 mₑ. A heavier mass is only rough, and the interpolation's noise can make it far too light.", "These masses can depend strongly on the U, and with the same U two codes differed by a quarter in one of our tests. Real carriers in such a crystal may hop as small polarons, which are left out.", "The remaining notes are on the crystal's structure and ground state.", "r²SCAN binds trivalent Yb too weakly, by about 0.6 eV for each Yb atom beyond its usual error, and divalent YbCl₂ by 0.4, in our tests against measurement. It also puts Yb's filled 4f levels too high, which narrows the gap of a compound of divalent Yb or closes it.", "Beside the open 4f shell of trivalent Ce, Eu or Yb, the gap in r²SCAN+U usually opens at the 4f levels, and was 4 to 8 times too narrow in our tests on five oxides.", "r²SCAN+U can choose the wrong magnetic order, or give one to a crystal that really has none."], "caution": "Some of these results are doubtful; see the notes after them.", "structure": {"cell": {"a": 5.284, "b": 5.485, "c": 7.717, "beta": 89.93}, "sites": [["Na", "2a", 0.2458, 0, -0.0014], ["Yb", "2a", 0.2628, 0.8934, 0.4992], ["Ni", "2a", 0.2496, 0.4549, 0.2509], ["W", "2a", 0.2401, 0.46, 0.7643], ["O", "2a", 0.0583, 0.7832, 0.2218], ["O", "2a", 0.0791, 0.7635, 0.782], ["O", "2a", 0.1397, 0.499, 0.5034], ["O", "2a", 0.3285, 0.4296, 0.9905], ["O", "2a", 0.4353, 0.1781, 0.6829], ["O", "2a", 0.4613, 0.1508, 0.3148]], "relaxed_in": "r²SCAN+U (U = 2.4 eV on Ni and 3 eV on W)", "starting_structure": "a calculated one from the Open Quantum Materials Database"}, "values": {"electron_mass_mₑ": "over 50", "electron_masses_by_direction_mₑ": {"along b": "over 50", "along [101]": "over 50", "at 22° from [10−1]": "over 50"}, "electron_density_of_states_mass_mₑ": 33, "effective_density_of_conduction_states_at_300_K_per_cm3": 4.8e+21, "distance_to_the_next_conduction_band_of_its_spin_eV": 0.0, "hole_mass_mₑ": 6.9, "hole_masses_by_direction_mₑ": {"at 5° from the normal to the ab plane": 3.8, "along b": 10, "at 5° from a": 14}, "hole_density_of_states_mass_mₑ": 6.1, "effective_density_of_valence_states_at_300_K_per_cm3": 3.8e+20, "distance_to_the_next_valence_band_of_its_spin_eV": 0.0}, "ground_state": {"method": "r²SCAN+U", "program": "dft", "energy_above_hull_meV_per_atom": 19, "magnetic_order": "antiferromagnetic"}, "notes_on_the_results": {"notes": ["Electrons: 53 mₑ along b, 1100 along [101] and 23000 at 22° from [10−1], with a harmonic mean of 150. Their density-of-states mass, with all bands and valleys, is 33.4 mₑ. Two bands of one spin meet at the edge, to within 5 meV.", "The gap of these bands, 0.83 eV, is well under HSE06's, 4.20, but HSE06 can overstate the gaps of such compounds, so either may be the nearer.", "The magnetic cell is twice as large as the crystal's primitive cell. That folds the bands, so the next band can be the same one, brought from another wavevector."], "on_the_method": {"known_error": "We have no test on magnets or on bands as narrow as its electrons' and holes', whose masses depend strongly on the functional and the U, and whose real carriers often hop as small polarons."}}, "run_times": {"this_property": ["r²SCAN+U single point with band energies, with its SCF unconverged, 18 runs (40 atoms, 96 k-points, spin-polarised): from 18 min (bands at 112 k-points) to 1.9 h (bands at 1 k-point) on 16 vCPUs (Intel Xeon), summing to 11 h.", "r²SCAN+U single point with band energies, 9 runs (40 atoms, 96 k-points, spin-polarised): from 11 min to 31 min (both of those: bands at 160 k-points) on 32 vCPUs, summing to 3.5 h.", "BoltzTraP2, band interpolation and Boltzmann transport (40 atoms, 28 bands, 370 irreducible k-points): 10 s on 4 vCPUs (AMD EPYC).", "Together these used 288 vCPU-hours."]}}